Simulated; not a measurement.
{"formula": "Mg2ZnMoO6", "space_group": "R3", "property": "spin–orbit splittings at the band edges", "method": {"name": "r²SCAN with spin–orbit coupling", "program": "dft", "known_error": "In our tests on 11 semiconductors with no atom heavier than tellurium, r²SCAN's split-off energies were typically 5% under the measured ones (in Carrier and Wei, arXiv:cond-mat/0403409), while its gaps are usually too narrow, and its spin splittings have had only one test against measurement (Sakano et al., arXiv:1205.3005)."}, "notes": ["The bands, and so the gap, were made self-consistent with spin–orbit coupling, with no atom moved.", "Coordinates of k are in the reciprocal axes of the conventional cell.", "The remaining notes are on the crystal's structure and ground state.", "The gap in r²SCAN is typically 20 to 30% too narrow, by our tests."], "structure": {"cell": {"a": 5.165, "c": 14.15}, "sites": [["Mg", "3a", 0, 0, 0], ["Mg", "3a", 0, 0, 0.4951], ["Zn", "3a", 0, 0, 0.7503], ["Mo", "3a", 0, 0, 0.2918], ["O", "9b", 0.021, 0.3426, 0.9049], ["O", "9b", 0.0477, 0.6746, 0.0602]], "relaxed_in": "r²SCAN", "starting_structure": "a calculated one from the Alexandria database"}, "values": {"r²SCAN_gap_without_the_coupling_eV": 2.62, "r²SCAN_gap_with_the_coupling_eV": 2.61, "valence_top_at": "near k = (0, 0, 0.75)", "conduction_bottom_at": "zone-boundary point k = (0, 0, 1.5)", "valence_spin_splitting_meV": 7, "conduction_spin_splitting_meV": 0, "conduction_spin_splitting_coefficient_α_eV_Å": 0.08}, "ground_state": {"method": "r²SCAN", "program": "dft", "energy_above_hull_meV_per_atom": 47, "magnetic_order": "none"}, "notes_on_the_results": {"notes": ["Without the coupling, neither edge is a threefold level that lies clear of the other bands, so no split-off energy is given.", "Spins at the valence edge: the band's two branches lie 6.5 meV apart. The edge is a valley away from the k-points at which time reversal makes them meet, so it has no linear coefficient. Of such points the band comes nearest to the edge at the zone-boundary point k = (0, 0, 1.5), 46 meV lower, near which its branches part by 2αk, with α of 0.16 eV Å along [0 0 1] and next to nothing across it.", "Spins at the conduction edge: the band's two branches lie within 1 meV of each other. Near the zone-boundary point k = (0, 0, 1.5) they part by 2αk, with a linear coefficient α of 0.08 eV Å across [0 0 1] and next to nothing along it. The spins mix Rashba's pattern with a radial one. Their component along any one axis makes up at most 49% of their squared length, with each direction of k weighted by its splitting squared. Rashba's pattern makes up 47% of the spins' squared length, with the same weights."]}, "run_times": {"this_property": ["r²SCAN+SOC single point with band energies (10 atoms, 98 k-points, with a search for the band edges over many further k-points): 14 s on 16 vCPUs (AMD EPYC)."]}}